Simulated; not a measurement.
{"formula": "MnSiO3", "space_group": "P-1", "property": "refractive index and optical absorption", "method": {"name": "r²SCAN+U by independent particles, moved to HSE06's gap, without excitons, local fields, phonons or spin–orbit coupling", "program": "dft", "known_error": "We have no test on magnets, and in our tests on 54 other crystals with direct gaps over 1.2 eV, it missed the refractive index measured below the gap by 3% on average."}, "notes": ["In a magnet one shift for all transitions is crude, and those within an ion's own shell, which colour many such crystals, are missing. Its magnetic order, with its orbitals, has less symmetry than the given structure, and so adds to any difference between polarisations. Domains, or warmth, would average that part out.", "The onsets share the error of HSE06's gap. We have no test on such salts of divalent manganese, and in our tests on ten ionic halides without moments, to which it gave 4 to 6 eV, HSE06 was 1.1 to 2.6 eV narrower than the measured band gap.", "The remaining notes are on the crystal's structure and ground state.", "In our tests on oxides of divalent Mn or Ni, the gap in r²SCAN with a U was mostly too narrow, by up to 1.8 eV.", "r²SCAN+U can choose the wrong magnetic order, or give one to a crystal that really has none."], "caution": "The crystal's structure or ground state is in some doubt; see the notes after the results.", "structure": {"cell": {"a": 6.706, "b": 7.642, "c": 11.86, "alpha": 105.6, "beta": 92.3, "gamma": 94.4}, "sites": [["Mn", "2i", 0.0285, 0.1229, 0.1467], ["Mn", "2i", 0.1296, 0.316, 0.4455], ["Mn", "2i", 0.1851, 0.5089, 0.7292], ["Mn", "2i", 0.2004, 0.6986, 0.0278], ["Mn", "2i", 0.3464, 0.9657, 0.2925], ["Si", "2i", 0.1507, 0.076, 0.6538], ["Si", "2i", 0.2456, 0.2545, 0.9091], ["Si", "2i", 0.2989, 0.5486, 0.2662], ["Si", "2i", 0.3628, 0.7404, 0.5335], ["Si", "2i", 0.4967, 0.2237, 0.1226], ["O", "2i", 0.0426, 0.0441, 0.3187], ["O", "2i", 0.0587, 0.1544, 0.9587], ["O", "2i", 0.1063, 0.2515, 0.6107], ["O", "2i", 0.11, 0.4053, 0.2689], ["O", "2i", 0.1858, 0.4511, 0.9032], ["O", "2i", 0.1954, 0.5995, 0.5658], ["O", "2i", 0.2603, 0.6961, 0.1951], ["O", "2i", 0.2664, 0.7982, 0.8704], ["O", "2i", 0.2824, 0.9449, 0.5589], ["O", "2i", 0.2984, 0.1398, 0.7765], ["O", "2i", 0.339, 0.0696, 0.1435], ["O", "2i", 0.3897, 0.6762, 0.3932], ["O", "2i", 0.4196, 0.23, 0.3997], ["O", "2i", 0.4481, 0.2587, 0.9927], ["O", "2i", 0.484, 0.4265, 0.2161]], "relaxed_in": "r²SCAN+U (U = 1.7 eV on Mn)", "starting_structure": "a measured one from the Crystallography Open Database"}, "values": {"refractive_index_at_long_wavelengths": 1.71, "electronic_permittivity": 2.92, "refractive_index_at_589_nm": 1.73, "refractive_index_at_589_nm_by_polarisation": {"at 32° from a": 1.72, "at 44° from c": 1.73, "at 50° from c": 1.74}, "birefringence_at_long_wavelengths": 0.012, "birefringence_at_589_nm": 0.013, "abbe_number": 56, "onset_of_direct_absorption_at_1_per_μm_eV": 5.31, "onset_above_band_gap_eV": 1.04, "onset_of_direct_absorption_at_10_per_μm_eV": 6.58, "direct_absorption_at_589_nm_per_μm": 0, "efficiency_of_an_ideal_solar_cell_0.5_μm_thick_by_direct_absorption_percent": 0.0}, "measured": ["Measured: refractive index 1.72 (rhodonite, single crystal, at 589 nm, mean of the principal indices).", "Measured: refractive index 1.733 (rhodonite, at 589 nm).", "Measured: size of the birefringence 0.013 (rhodonite, single crystal, at 589 nm).", "Measured: size of the birefringence 0.014 (rhodonite, natural gem material)."], "ground_state": {"method": "r²SCAN+U", "program": "dft", "energy_above_hull_meV_per_atom": 0, "magnetic_order": "ferrimagnetic", "kind_of_order_is_decided_in_this_method": false}, "notes_on_the_results": {"notes": ["Every transition is moved up by 1.01 eV, which makes the least direct gap 4.31 eV, as in HSE06. The band gap in HSE06 is 4.27 eV, and without a phonon or the flip of a spin nothing is absorbed between the two.", "The transition across r²SCAN+U's least direct gap, at Γ, is forbidden or nearly so: its Kane energy 2|p|²/m is under 0.01 eV. The first transition at that point whose mean Kane energy is 1 eV or more lies 2.30 eV higher.", "Direct absorption that is under 1 per μm, but can still matter in a thick piece, begins at the least direct gap of 4.31 eV.", "Some polarisation reaches 1 per μm at 5.26 eV, and at 5.34 eV all of them do, a spread of 0.09 eV. The first polarisation lies at 15° from a and the last at 26° from b, 87° apart.", "Up to 11 eV, the mean ε₂, smoothed, has a peak of 2.7 at 10.0 eV.", "The remaining notes are on the crystal's structure and ground state.", "The magnetic order is undecided, since the lowest states are too close to rank with confidence.", "The gap depends on the order: in r²SCAN+U and on the same k-points, another state, with opposed spins and no net moment, has a gap that is 0.08 eV wider."]}, "run_times": {"this_property": ["HSE06 single point with band energies (50 atoms, 12 k-points, bands at 7 k-points, spin-polarised): 1.9 min on 32 vCPUs (AMD EPYC).", "r²SCAN+U single point with independent-particle optics, 2 runs (50 atoms, 96 k-points, spin-polarised): 9.6 min (1 k-point for the optics, 124 empty bands) and 79 min (183 empty bands) on 16 vCPUs (AMD EPYC).", "Together these used 25 vCPU-hours."]}}